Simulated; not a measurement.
{"formula": "Zn8TeSe7", "space_group": "F-43m", "property": "Seebeck coefficient against doping and temperature", "of": {"carriers": "holes"}, "method": {"name": "Boltzmann equation at a constant relaxation time, on HSE06's bands with spin–orbit coupling, as our own script fitted them to its levels and r²SCAN's", "program": "The DFT code and BoltzTraP2 26.3.1"}, "notes": ["BoltzTraP2 interpolated the bands from 42 k-points that symmetry leaves distinct, and misses further points near the edges by about 1 meV.", "Each mass is that of one parabolic band with as many holes and the same conductivity or Seebeck coefficient.", "While one sign of carrier conducts, the coefficient depends on how the relaxation time changes with energy, and not on its length. The second set of values has scattering in proportion to the density of states, which in doped crystals missed measurements by more, nearly always falling short, and sometimes had the wrong sign.", "The highest power factor is sought among the dopings of 10¹⁷ to 10²¹ per cm³ that give the coefficient the carriers' own sign, and leave the Fermi level within 0.5 eV of the gap.", "Doping only moves the Fermi level in the static crystal's bands, which is crude at 10²¹ per cm³. Phonon drag and polarons are left out, and whether the crystal can be so doped or so heated isn't calculated.", "The remaining notes are on the crystal's structure and ground state.", "The gap in r²SCAN is typically 20 to 30% too narrow, by our tests.", "With spin–orbit coupling a gap in r²SCAN is usually too narrow, so it needn't be nearer the real one than the gap without."], "caution": "Some of these results are doubtful; see the notes after them.", "structure": {"cell": {"a": 11.449}, "sites": [["Zn", "16e", 0.1299, 0.1299, 0.1299], ["Zn", "16e", 0.6247, 0.6247, 0.6247], ["Te", "4a", 0, 0, 0], ["Se", "4b", 0.5, 0.5, 0.5], ["Se", "24g", 0.5005, 0.25, 0.25]], "relaxed_in": "r²SCAN", "starting_structure": "an ordered model of a disordered alloy, made by putting other elements into a structure from the Materials Project or the Crystallography Open Database and relaxing it with the learned potential PET-OMat"}, "values": {"net_doping_per_cm3": [1e+18, 1e+19, 1e+20, 1e+21], "seebeck_coefficient_microvolt_per_K": {"300 K": [485, 290, 120, 38], "600 K": [583, 386, 200, 70], "900 K": [642, 445, 253, 96]}, "seebeck_coefficient_with_scattering_by_density_of_states_microvolt_per_K": {"300 K": [427, 235, 76, 6], "600 K": [519, 322, 139, 21], "900 K": [574, 376, 186, 41]}, "conductivity_over_relaxation_time_1e18_per_ohm_m_s": {"300 K": [0.046, 0.46, 4.3, 32], "600 K": [0.042, 0.41, 4.0, 31], "900 K": [0.037, 0.37, 3.6, 29]}, "fermi_level_below_the_valence_band_top_eV": {"300 K": [-0.08, -0.02, 0.07, 0.3], "600 K": [-0.22, -0.1, 0.04, 0.29], "900 K": [-0.39, -0.21, -0.01, 0.27]}, "conductivity_mass_in_electron_masses": {"300 K": [0.61, 0.62, 0.65, 0.87], "600 K": [0.68, 0.68, 0.71, 0.91], "900 K": [0.75, 0.76, 0.78, 0.98]}, "seebeck_mass_in_electron_masses": {"300 K": [0.93, 0.94, 0.97, 1.3], "600 K": [1.0, 1.0, 1.0, 1.2], "900 K": [1.1, 1.1, 1.1, 1.1]}, "highest_power_factor_over_relaxation_time_1e10_W_per_m_K2_s": {"300 K": 6.2, "600 K": 18, "900 K": 31}, "doping_at_that_power_factor_per_cm3": {"300 K": 8e+19, "600 K": 3e+20, "900 K": 4e+20}, "seebeck_coefficient_at_that_power_factor_microvolt_per_K": {"300 K": 131, "600 K": 127, "900 K": 147}, "gap_of_these_bands_eV": 1.96}, "ground_state": {"method": "r²SCAN", "program": "dft", "energy_above_hull_meV_per_atom": 13, "magnetic_order": "none"}, "notes_on_the_results": {"notes": ["The bands are r²SCAN's, corrected by a fit to HSE06's own levels at 33 k-points. Near the edges the fit misses a point that is left out of it by about 1 meV, on average.", "The bands have a gap of 1.96 eV, against a gap of 1.44 eV in r²SCAN with spin–orbit coupling.", "Within 0.3 eV of their top, the valence bands have maxima at Γ (one valley, shared by 2 bands)."], "on_the_method": {"known_error": "In our only tests with gaps over 1 eV in r²SCAN, on three oxides and TiCoSb, whose gaps reach 2.2 eV, it fell short of all 14 measured coefficients, typically by a third."}}, "run_times": {"this_property": ["r²SCAN+SOC single point with band energies, 5 runs (16 atoms, 3×3×3 k-mesh): from 10 s (bands at 3 k-points) to 42 s (bands at 36 k-points) on 16 vCPUs (AMD EPYC), summing to 1.9 min.", "Gaussian-process model of a hybrid's correction to the bands, 3 runs: 2 s each on 4 vCPUs (AMD EPYC), summing to 6 s.", "HSE06+SOC single point with band energies, 3 runs (16 atoms, 2×2×2 k-mesh, light settings): from 2.6 min (bands at 9 k-points) to 3.2 min (bands at 12 k-points) on 32 vCPUs (AMD EPYC), summing to 8.9 min.", "BoltzTraP2, band interpolation and Boltzmann transport (16 atoms, 18 bands, 42 irreducible k-points): 6 s on 4 vCPUs (AMD EPYC).", "BoltzTraP2, band interpolation and search for valleys (16 atoms, 18 bands, 42 irreducible k-points): 5 s on 4 vCPUs (AMD EPYC).", "Together these used 5.3 vCPU-hours."]}}